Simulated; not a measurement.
{"material": "amorphous SiO₂/largely crystalline HfO₂ with an oxide layer of 75% Zr and 25% Ge", "family": "dipole layers between amorphous silica and largely crystalline hafnia", "design": {"dopant": "Zr", "codopant": "Ge", "share": 25}, "added_cations_1e14_per_cm2": {"Ge": 1.81, "Zr": 5.44}, "method": "Learned potentials made this structure. NEP89 quenched the two films, and PET-MAD relaxed them, and then, with every mass set to 25 u, melted the middle of the stack at 5000 K, held it at 3200 K for 4.5 ps, cooled it to 1400 K in 9 ps and then to 100 K, and relaxed it. r²SCAN at 500 eV (PAW, Γ point, dipole correction) then relaxed it for up to 12 steps, towards 0.12 eV/Å. Atoms tagged 0 stayed where the potentials put them, and those tagged 2 moved as one body. The undoped stacks' and crystalline oxides' values were calculated beforehand in the DFT code, with the same PAW files. A threshold shift is the vacuum step of a blank, which is the same stack with a layer of HfO₂, less this stack's.", "check_against_measurements": "This method missed its check: for six elements, differences between mean shifts were 0.32 V off, where 0.25 was allowed and predicting no change gives 0.44. That supports a large change's direction, and not its size. The other quantities are unchecked. No measured shift was compared for Ge. No measured shift was compared for Zr.", "limits": "There is no silicon channel, gate metal or fixed charge, and the layer was put at the interface by hand. The potentials have no explicit long-range electrostatics. PET-MAD's energies favour large dipoles more than r²SCAN's do, so it probably exaggerates differences between layers. The slab's free faces can set its gap. The melt's height is fixed by an assumed volume for each oxide, which the added thickness mostly repeats.", "note": "This is one small glass. Its step scatters from glass to glass by 0.6 to 1.2 V, depending on the layer, so only the mean of many is a prediction. A state's shares are as the DFT code divides it among the atoms, and another division would give other shares.", "zero_of_the_shifts": "The blank only adds HfO₂ to HfO₂, which should shift nothing, yet its vacuum step lies 0.26 ± 0.05 V from that of the stack with no layer, for an unknown cause. So the zero of these shifts is unsure by about that much, and those from the blank were mostly more negative than the measured ones. This layer's mean shift is negative from the blank and positive from the stack with no layer, so the calculation doesn't show which way it moves a threshold.", "threshold_shift_of_all_cells_V": {"mean": -0.097, "standard_error": 0.07, "cells": 127, "mean_from_the_stack_with_no_layer": 0.168}, "r2SCAN": {"vacuum_step_hafnia_less_silica_eV": -1.184, "slab_gap_eV": 4.175, "highest_filled_state_shares": {"Si": 0.0, "O": 0.95, "Hf": 0.02, "Zr": 0.02, "Ge": 0.01}, "lowest_empty_state_shares": {"Si": 0.0, "O": 0.4, "Hf": 0.6, "Zr": 0.0, "Ge": 0.0}, "threshold_shift_V": -0.417, "largest_force_left_eV_per_angstrom": 0.061, "dopants": {"Ge": {"effective_coordination_number": 3.99, "oxygen_bond_angstrom": 1.752, "share_of_its_oxygens_on_Si": 0.12, "share_of_its_oxygens_on_Hf": 0.38}, "Zr": {"effective_coordination_number": 5.15, "oxygen_bond_angstrom": 2.083, "share_of_its_oxygens_on_Si": 0.28, "share_of_its_oxygens_on_Hf": 0.44}}, "Si_O_Si_bridges": 45, "oxygens_on_one_Si": 6, "O_O_bonds": 0}, "structure_from_the_learned_potentials": {"cell_angstrom": [10.5, 10.5, 29.0], "elements": "Si Si Si Si O Si O O O O O O O O Si O Si O O O O Si Si O Si O Si Si O Si O Si O O Si O O Si Si O Si O O O Si O Si O O O O O O O O Si O O O Si O O O O O O Si O O O Si O O O O Hf Hf Hf O O Hf O Hf O Hf O O Hf O O Hf Hf O O Hf Hf O O Hf Hf O O O O Hf O O Hf O Hf O O Hf O O O O O O O Hf O O O O Hf Hf O O O O O Hf Hf O O O O O O O O Hf Hf O O O Zr Ge O Zr O O O Zr O O O O Zr Zr O O O Zr Ge O O", "tags": "101101010100101010011001100100000010100100011100110111110010110101011110122222222111122111122121111111221112212121212212111211212211122212122222111111111111111111111111", "positions_angstrom": [[5.55, 10.103, 12.691], [0.029, 0.477, 6.165], [4.285, 1.285, 10.802], [1.448, 0.91, 9.815], [0.359, 4.674, 5.526], [9.907, 3.152, 10.606], [9.82, 3.483, 7.548], [8.41, 1.118, 12.08], [0.684, 6.24, 7.735], [4.94, 2.356, 15.194], [0.181, 1.954, 5.513], [3.672, 9.9, 7.817], [0.79, 6.602, 10.276], [10.15, 7.222, 5.537], [4.256, 4.087, 9.427], [7.643, 7.976, 5.614], [10.46, 5.775, 9.113], [6.54, 6.491, 7.413], [8.519, 3.264, 5.245], [4.962, 0.152, 9.827], [2.903, 6.902, 11.804], [5.299, 6.483, 8.424], [2.772, 0.63, 7.216], [1.622, 4.942, 12.454], [8.312, 10.114, 11.42], [7.267, 3.893, 7.467], [9.726, 9.904, 8.686], [1.957, 5.702, 11.044], [4.418, 3.445, 7.916], [9.18, 8.419, 6.041], [9.658, 9.838, 5.365], [4.358, 3.107, 6.346], [4.987, 6.878, 5.334], [2.139, 1.494, 8.444], [8.483, 2.437, 13.024], [1.559, 10.446, 6.373], [1.571, 9.176, 12.417], [0.732, 6.16, 6.105], [6.57, 6.749, 5.824], [5.22, 8.009, 9.032], [3.713, 6.039, 5.997], [9.44, 8.628, 7.66], [3.912, 6.239, 7.601], [4.536, 2.822, 10.382], [4.265, 9.314, 9.203], [4.707, 4.817, 13.854], [8.556, 4.02, 8.422], [9.779, 0.637, 7.609], [5.012, 1.073, 12.217], [0.092, 7.673, 13.96], [2.232, 6.563, 5.604], [0.285, 1.828, 10.458], [5.384, 5.283, 9.508], [9.462, 9.125, 11.97], [8.499, 3.132, 9.774], [0.082, 9.059, 13.154], [7.074, 5.351, 5.174], [8.817, 5.601, 8.745], [9.536, 3.455, 12.177], [9.993, 3.36, 5.936], [0.268, 4.33, 9.89], [2.68, 0.949, 10.875], [3.708, 4.437, 5.649], [0.68, 10.003, 9.446], [3.584, 1.677, 6.257], [7.593, 1.917, 16.291], [7.146, 3.866, 5.842], [2.901, 4.837, 10.012], [3.028, 8.842, 10.143], [8.551, 10.102, 9.79], [2.916, 8.589, 11.741], [5.812, 2.971, 5.612], [0.813, 2.676, 19.563], [0.748, 6.581, 23.773], [7.752, 6.58, 23.766], [4.252, 10.462, 22.295], [6.001, 2.626, 23.396], [7.751, 10.464, 22.297], [6.001, 4.097, 22.003], [9.503, 6.625, 21.81], [9.5, 2.626, 23.403], [9.265, 8.554, 19.319], [4.463, 9.24, 18.648], [7.878, 5.82, 20.086], [0.599, 9.49, 18.133], [6.002, 6.624, 21.81], [9.502, 4.097, 22.012], [4.21, 3.928, 18.547], [4.166, 2.616, 20.012], [4.26, 5.266, 20.19], [7.89, 9.486, 18.192], [7.752, 5.212, 22.293], [7.747, 3.774, 23.823], [2.782, 2.529, 17.8], [0.751, 5.214, 22.299], [7.363, 3.581, 17.474], [1.705, 5.55, 15.157], [6.471, 8.145, 18.765], [0.719, 4.075, 18.045], [2.451, 1.34, 19.636], [5.945, 5.057, 18.261], [5.97, 10.233, 14.223], [2.498, 1.377, 21.813], [2.5, 9.35, 22.012], [9.391, 1.781, 19.64], [7.657, 9.971, 16.204], [4.318, 0.137, 20.208], [0.749, 10.464, 22.299], [6.003, 1.374, 21.813], [5.991, 6.464, 19.682], [2.497, 6.628, 21.815], [9.304, 3.342, 18.15], [4.251, 5.212, 22.294], [10.216, 5.9, 17.8], [4.253, 6.579, 23.769], [5.937, 0.083, 18.063], [9.5, 9.348, 22.007], [4.252, 3.771, 23.821], [4.429, 8.33, 16.909], [6.002, 9.346, 22.006], [5.977, 1.486, 19.685], [9.385, 0.498, 18.066], [2.571, 5.174, 18.184], [0.75, 1.331, 23.774], [0.755, 5.396, 20.198], [9.704, 6.682, 19.63], [2.501, 2.626, 23.399], [7.536, 2.734, 19.658], [7.75, 9.022, 23.823], [0.748, 9.024, 23.824], [1.17, 7.868, 19.272], [9.654, 5.309, 15.074], [2.491, 6.505, 19.723], [2.5, 7.876, 23.4], [4.252, 9.021, 23.823], [0.751, 3.774, 23.826], [9.658, 8.619, 16.854], [7.751, 1.331, 23.772], [2.624, 10.196, 18.379], [4.25, 1.329, 23.768], [2.501, 4.098, 22.01], [9.5, 1.377, 21.816], [6.001, 7.874, 23.396], [9.5, 7.875, 23.396], [0.752, 3.269, 16.256], [10.162, 10.227, 14.184], [0.816, 0.535, 16.508], [9.352, 0.604, 15.784], [3.171, 8.782, 15.809], [1.976, 2.603, 14.187], [5.916, 0.704, 15.964], [3.551, 0.027, 15.663], [7.028, 3.076, 13.287], [3.35, 7.746, 14.424], [2.318, 1.74, 15.874], [4.148, 7.697, 19.807], [5.614, 2.558, 17.872], [0.692, 0.201, 20.065], [1.64, 8.321, 16.546], [3.073, 5.907, 13.808], [0.421, 3.973, 14.325], [9.389, 2.296, 14.369], [4.314, 9.087, 12.372], [7.688, 0.198, 20.068], [0.033, 6.942, 15.815], [5.882, 3.694, 14.518], [6.794, 4.461, 15.777], [6.826, 9.598, 11.796]]}, "structure_after_r2SCAN": {"cell_angstrom": [10.5, 10.5, 29.0], "elements": "Si Si Si Si O Si O O O O O O O O Si O Si O O O O Si Si O Si O Si Si O Si O Si O O Si O O Si Si O Si O O O Si O Si O O O O O O O O Si O O O Si O O O O O O Si O O O Si O O O O Hf Hf Hf O O Hf O Hf O Hf O O Hf O O Hf Hf O O Hf Hf O O Hf Hf O O O O Hf O O Hf O Hf O O Hf O O O O O O O Hf O O O O Hf Hf O O O O O Hf Hf O O O O O O O O Hf Hf O O O Zr Ge O Zr O O O Zr O O O O Zr Zr O O O Zr Ge O O", "tags": "101101010100101010011001100100000010100100011100110111110010110101011110122222222111122111122121111111221112212121212212111211212211122212122222111111111111111111111111", "positions_angstrom": [[5.596, 9.941, 12.608], [0.029, 0.477, 6.165], [4.308, 1.235, 10.817], [1.472, 0.872, 9.805], [0.359, 4.674, 5.526], [9.917, 3.099, 10.577], [9.82, 3.483, 7.548], [8.57, 0.867, 12.07], [0.684, 6.24, 7.735], [5.109, 1.987, 15.179], [0.181, 1.954, 5.513], [3.672, 9.9, 7.817], [0.817, 6.542, 10.278], [10.15, 7.222, 5.537], [4.291, 4.037, 9.423], [7.643, 7.976, 5.614], [10.46, 5.76, 9.106], [6.54, 6.491, 7.413], [8.519, 3.264, 5.245], [4.972, 0.121, 9.815], [3.006, 6.699, 11.677], [5.299, 6.483, 8.424], [2.772, 0.63, 7.216], [1.736, 4.7, 12.329], [8.364, 9.903, 11.389], [7.267, 3.893, 7.467], [9.726, 9.904, 8.686], [1.976, 5.558, 10.959], [4.418, 3.445, 7.916], [9.18, 8.419, 6.041], [9.658, 9.838, 5.365], [4.358, 3.107, 6.346], [4.987, 6.878, 5.334], [2.139, 1.494, 8.444], [8.642, 2.174, 13.013], [1.559, 10.446, 6.373], [1.612, 8.913, 12.337], [0.732, 6.16, 6.105], [6.57, 6.749, 5.824], [5.254, 8.011, 9.01], [3.713, 6.039, 5.997], [9.44, 8.628, 7.66], [3.912, 6.239, 7.601], [4.587, 2.778, 10.399], [4.274, 9.29, 9.186], [4.899, 4.48, 13.844], [8.556, 4.02, 8.422], [9.779, 0.637, 7.609], [5.031, 0.933, 12.222], [0.164, 7.286, 13.79], [2.232, 6.563, 5.604], [0.299, 1.792, 10.399], [5.377, 5.275, 9.513], [9.467, 8.819, 11.873], [8.499, 3.121, 9.77], [0.126, 8.698, 13.03], [7.074, 5.351, 5.174], [8.817, 5.601, 8.745], [9.61, 3.276, 12.173], [9.993, 3.36, 5.936], [0.259, 4.306, 9.885], [2.699, 0.906, 10.866], [3.708, 4.437, 5.649], [0.692, 9.975, 9.428], [3.584, 1.677, 6.257], [7.845, 1.489, 16.14], [7.146, 3.866, 5.842], [2.879, 4.719, 9.886], [3.046, 8.76, 10.1], [8.557, 10.034, 9.77], [2.979, 8.383, 11.676], [5.812, 2.971, 5.612], [1.081, 2.018, 19.409], [1.025, 5.876, 23.593], [8.028, 5.875, 23.586], [4.528, 9.756, 22.115], [6.277, 1.921, 23.216], [8.028, 9.758, 22.117], [6.278, 3.392, 21.823], [9.78, 5.92, 21.63], [9.777, 1.92, 23.222], [9.516, 7.924, 19.155], [4.746, 8.595, 18.457], [8.143, 5.162, 19.87], [0.846, 8.883, 17.971], [6.279, 5.919, 21.63], [9.778, 3.392, 21.831], [4.456, 3.278, 18.389], [4.434, 1.955, 19.852], [4.514, 4.609, 20.024], [8.157, 8.853, 17.986], [8.028, 4.506, 22.112], [8.024, 3.068, 23.643], [3.043, 1.899, 17.655], [1.028, 4.508, 22.118], [7.635, 3.071, 17.396], [1.925, 5.157, 14.982], [6.721, 7.504, 18.546], [0.968, 3.493, 17.935], [2.723, 0.687, 19.454], [6.161, 4.442, 18.122], [6.124, 9.98, 14.108], [2.774, 0.672, 21.633], [2.776, 8.644, 21.832], [9.666, 1.141, 19.497], [7.919, 9.546, 16.043], [4.604, -0.538, 20.033], [1.026, 9.758, 22.118], [6.279, 0.669, 21.632], [6.249, 5.841, 19.514], [2.774, 5.923, 21.634], [9.582, 2.708, 18.001], [4.528, 4.507, 22.114], [10.439, 5.293, 17.629], [4.529, 5.873, 23.588], [6.193, -0.532, 17.898], [9.777, 8.643, 21.826], [4.528, 3.066, 23.641], [4.613, 7.749, 16.697], [6.278, 8.641, 21.826], [6.254, 0.837, 19.533], [9.636, -0.112, 17.916], [2.842, 4.554, 18.012], [1.027, 0.626, 23.593], [1.019, 4.731, 20.0], [9.966, 6.06, 19.45], [2.777, 1.92, 23.218], [7.813, 2.097, 19.531], [8.026, 8.317, 23.643], [1.024, 8.318, 23.644], [1.428, 7.218, 19.069], [9.86, 4.849, 14.889], [2.756, 5.87, 19.55], [2.776, 7.171, 23.22], [4.528, 8.315, 23.642], [1.028, 3.069, 23.646], [9.836, 8.017, 16.725], [8.028, 0.626, 23.592], [2.896, 9.554, 18.215], [4.527, 0.624, 23.587], [2.778, 3.393, 21.829], [9.777, 0.672, 21.636], [6.278, 7.169, 23.216], [9.776, 7.17, 23.216], [1.055, 2.83, 16.091], [10.255, 9.859, 14.071], [1.062, 0.064, 16.359], [9.585, 0.245, 15.692], [3.365, 8.345, 15.657], [2.182, 2.15, 13.972], [6.17, 0.309, 15.904], [3.766, -0.434, 15.53], [7.17, 2.747, 13.261], [3.49, 7.413, 14.201], [2.552, 1.275, 15.669], [4.416, 7.044, 19.609], [5.915, 1.942, 17.732], [0.962, -0.464, 19.885], [1.827, 7.842, 16.347], [3.272, 5.565, 13.642], [0.669, 3.55, 14.157], [9.622, 1.964, 14.287], [4.358, 8.93, 12.304], [7.95, -0.465, 19.891], [0.216, 6.459, 15.622], [6.046, 3.336, 14.508], [7.053, 4.023, 15.736], [6.844, 9.453, 11.674]]}, "run_times": ["melt and quench of 2 cells with the learned potential PET-MAD, 64 runs (168 atoms): 2,061 to 4,903 s each on 4 vCPUs (AMD EPYC, Intel Xeon).", "r²SCAN relaxation, 128 runs (168 atoms): 101 to 600 s each on 16 vCPUs (AMD EPYC, Intel Xeon).", "HSE06 single point, 4 runs (168 atoms): 434 to 776 s each on 16 vCPUs (AMD EPYC, Intel Xeon)."]}